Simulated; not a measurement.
{"formula": "Ni2Mn3Sb(PO4)6", "space_group": "P1", "property": "band gap and magnetic moments under pressure", "method": {"name": "r²SCAN+U (U = 2.4 eV on Ni and 1.7 eV on Mn), from cells of slightly less and more volume with the shape and atoms relaxed, at 0 K", "program": "dft", "known_error": "In our tests of r²SCAN on nine mostly stiff crystals without moments, the gap's dE/d ln V was on average 1.0 eV from the measured one and its dE/dP 7 meV per GPa, though a soft crystal's error per GPa can be many times that, and those tests say nothing of a magnet's slopes."}, "notes": ["The slopes leave out spin–orbit coupling, which can change them.", "The remaining notes are on the crystal's structure and ground state.", "In our tests on oxides, the gap in r²SCAN with a U missed measured ones by 0.5 eV on average, and was about as often too wide as too narrow.", "r²SCAN+U can choose the wrong magnetic order, or give one to a crystal that really has none.", "With a U, an order of the d orbitals can distort a crystal far more than it really does."], "caution": "Some of these results are doubtful; see the notes after them.", "structure": {"cell": {"a": 8.34, "b": 8.443, "c": 8.522, "alpha": 60.37, "beta": 89.67, "gamma": 60.93}, "sites": [["Ni", "1a", 0, 0, 0], ["Ni", "1a", 0.4971, 0.0199, 0.4849], ["Mn", "1a", 0.3591, 0.7325, 0.6312], ["Mn", "1a", 0.6394, 0.3058, 0.3433], ["Mn", "1a", 0.8469, 0.7385, 0.1235], ["Sb", "1a", 0.1399, 0.3042, 0.8425], ["P", "1a", 0.0354, 0.2365, 0.2355], ["P", "1a", 0.2568, 0.5213, 0.441], ["P", "1a", 0.4469, 0.8169, 0.9333], ["P", "1a", 0.5499, 0.2183, 0.0387], ["P", "1a", 0.7443, 0.5294, 0.5218], ["P", "1a", 0.9534, 0.8161, 0.735], ["O", "1a", 0.0048, 0.5817, 0.8111], ["O", "1a", 0.048, 0.1972, 0.068], ["O", "1a", 0.1008, 0.7009, 0.2501], ["O", "1a", 0.1091, 0.8426, 0.6608], ["O", "1a", 0.1873, 0.396, 0.599], ["O", "1a", 0.2353, 0.075, 0.3788], ["O", "1a", 0.2385, 0.0015, 0.9167], ["O", "1a", 0.3282, 0.6223, 0.4996], ["O", "1a", 0.3842, 0.1916, 0.0014], ["O", "1a", 0.4171, 0.3329, 0.4301], ["O", "1a", 0.4241, 0.8599, 0.7323], ["O", "1a", 0.4752, 0.6072, 0.0879], ["O", "1a", 0.5171, 0.43, 0.8844], ["O", "1a", 0.5602, 0.1801, 0.2363], ["O", "1a", 0.5838, 0.7085, 0.5419], ["O", "1a", 0.5916, 0.8643, 0.9599], ["O", "1a", 0.6881, 0.4015, 0.4883], ["O", "1a", 0.7454, 0.0328, 0.055], ["O", "1a", 0.7554, 0.9696, 0.5891], ["O", "1a", 0.8191, 0.6413, 0.3738], ["O", "1a", 0.881, 0.1975, 0.301], ["O", "1a", 0.904, 0.3483, 0.7245], ["O", "1a", 0.9477, 0.8447, 0.9014], ["O", "1a", 0.9784, 0.4671, 0.1576]], "relaxed_in": "r²SCAN+U (U = 2.4 eV on Ni and 1.7 eV on Mn)", "starting_structure": "a calculated one from the Materials Project"}, "values": {"gap_slope_with_pressure_meV_per_GPa": null, "gap_slope_with_log_volume_eV": null, "least_direct_gap_slope_with_log_volume_eV": null, "log_moment_slope_with_log_volume": 0.14, "hydrostatic_bulk_modulus_GPa": 132}, "ground_state": {"method": "r²SCAN+U", "program": "dft", "energy_above_hull_meV_per_atom": 55, "band_gap_eV": 1.07, "band_gap_with_spin_orbit_eV": 1.07, "magnetic_order": "ferrimagnetic", "kind_of_order_is_decided_in_this_method": false}, "notes_on_the_results": {"notes": ["With 2% less and more volume (steps of 0.02 in ln V), and the shape and atoms relaxed, in the same magnetic order, the pressure changes by +2.74 and −2.52 GPa, which is a bulk modulus of 132 GPa. Each 1% of volume changes a by 0.32%, b by 0.44% and c by 0.19%, and the angles too.", "The r²SCAN+U gap changes by +66 meV when squeezed and by −42 meV when stretched. Those make no single slope. The squeezed side alone gives a dE/d ln V of −3.28 eV and the stretched side −2.08, and neither counts as a result.", "The least direct gap changes by +51 meV when squeezed and by −16 meV when stretched. Those make no single slope. The squeezed side alone gives a dE/d ln V of −2.54 eV and the stretched side −0.80, and neither counts as a result.", "The integral of the spin density's size, which is 0.46 μB per atom, changes by −0.26% when squeezed and by +0.32% when stretched, so d ln m/d ln V is 0.14. The net moment doesn't change.", "The remaining notes are on the crystal's structure and ground state.", "The crystal's relaxation began in space group R3 with 36 atoms in the primitive cell, and didn't keep that symmetry.", "The magnetic order is undecided, since the lowest states are too close to rank with confidence.", "The gap depends on the order: in r²SCAN+U and on the same k-points, another state, with opposed spins and no net moment, has a gap that is 0.23 eV wider."]}, "run_times": {"this_property": ["r²SCAN+U relaxation in a fixed cell, 11 runs (36 atoms, 5×5×5 k-mesh, spin-polarised): from 5.8 min to 12 min (both of those: 8 steps) on 16 vCPUs (AMD EPYC), summing to 95 min.", "r²SCAN+U single point with band energies, 3 runs (36 atoms, 5×5×5 k-mesh, spin-polarised): from 1.7 min to 2.6 min (both of those: bands at 50 k-points) on 16 vCPUs (AMD EPYC), summing to 6.7 min.", "Together these used 27 vCPU-hours."]}}